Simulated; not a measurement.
{"series": "Ru(cymene)(chd)* + O* → Ru(cyclo[CH2CHCHCHCHCH])(cymene)* + OH* (cymene is p-cymene, C10H14) (chd is 1,3-cyclohexadiene, C6H8) on Ru(0001)", "what_changes": "the layer that covers the face", "about": "These values are gathered from the members' own records, and the series may have further members that aren't given here. A pair of members is compared in the methods that have both. The methods disagree on it if two put it in opposite orders, each by more than any stated margin, and it's otherwise too close to tell if one is within that margin. Signs are counted likewise. A percentage is null where the mean size is within the margin. Agreement between methods doesn't show that they're right.", "quantities": [{"quantity": "the top above the reactants, in eV", "methods_and_checks": ["Plane-wave PAW DFT. rev-vdW-DF2 made the structures and vibrations, from starts that learned potentials proposed, and r²SCAN+rVV10, optB88-vdW and RPBE are single points on those structures. optB88-vdW is close kin to rev-vdW-DF2, so their agreement shows little. RPBE has no dispersion, so it binds large fragments too weakly, to the slab and to each other. A star marks what is adsorbed. Energies are electronic, with no zero-point energy unless they say so. PET-MAD ran with D3 dispersion. A covered cell keeps its whole layer, and no barrier to getting through that is counted. Against 15 barriers of small molecules on Ru, Rh, Ir and NiAl, derived from measurements (three are those of functionals that match molecular beams, one of them RPBE), the mean absolute error was 0.41 eV (46% of the mean size) in rev-vdW-DF2, 0.50 (55%) in r²SCAN+rVV10, 0.35 (39%) in optB88-vdW and 0.16 (18%) in RPBE. On average rev-vdW-DF2 put the 7 from the gas 0.56 eV (77%) too low, the 5 splittings on the surface 0.29 eV (31%) too low and the 3 recombinations 0.28 eV (22%) too high. In rev-vdW-DF2, 29 differences between them of over 0.2 eV (0.87 on average) were 58% off, and 86% had the right sign. So rev-vdW-DF2 missed our pass mark (0.2 eV and 25%, with differences under 50% off and 85% right in sign). RPBE met it. Trends between faces are barely tested. No measured case had a halogen, a precursor or a large ligand, or was on Mo or a silicide. That check is of clean faces. Among spectators only two values were checked, water's binding among O on Ru and CO's barrier to burning among O on Rh (with 0.44 of a layer, against the measured 0.5), and the mean absolute error was 0.18 eV (20% of the mean size) in rev-vdW-DF2, 0.33 (37%) in r²SCAN+rVV10, 0.18 (21%) in optB88-vdW and 0.27 (30%) in RPBE. These are too few for a pass."], "members": [{"member": "none", "rev-vdW-DF2": 1.85, "r²SCAN+rVV10": 2.07, "optB88-vdW": 1.7, "RPBE": 1.14}, {"member": "O*, 8 in the cell, or 5.0 a nm²", "rev-vdW-DF2": 1.23, "r²SCAN+rVV10": 1.35, "optB88-vdW": 1.19, "RPBE": 1.07}, {"member": "O*, 12 in the cell, or 7.5 a nm²", "note": "Its own record lists doubts.", "rev-vdW-DF2": 0.55, "r²SCAN+rVV10": 0.56, "optB88-vdW": 0.61, "RPBE": 1.12}], "agreement": {"margin": 0.05, "all methods but RPBE": {"on_each_member's_sign": {"agree": 3, "disagree": 0}, "on_each_pair's_order": {"agree": 3, "disagree": 0}}, "all methods": {"on_each_member's_sign": {"agree": 3, "disagree": 0}, "on_each_pair's_order": {"agree": 1, "disagree": 0, "too_close_to_tell": 2}}, "r²SCAN+rVV10 against rev-vdW-DF2": {"on_each_member's_sign": {"agree": 3, "disagree": 0}, "on_each_pair's_order": {"agree": 3, "disagree": 0}, "mean_difference": 0.117, "mean_absolute_difference_as_percent_of_the_mean_size": 9.6, "mean_absolute_difference_in_changes_between_members_as_percent_of_their_mean_size": 16.2}, "optB88-vdW against rev-vdW-DF2": {"on_each_member's_sign": {"agree": 3, "disagree": 0}, "on_each_pair's_order": {"agree": 3, "disagree": 0}, "mean_difference": -0.0433, "mean_absolute_difference_as_percent_of_the_mean_size": 6.9, "mean_absolute_difference_in_changes_between_members_as_percent_of_their_mean_size": 16.2}, "RPBE against rev-vdW-DF2": {"on_each_member's_sign": {"agree": 3, "disagree": 0}, "on_each_pair's_order": {"agree": 1, "disagree": 0, "too_close_to_tell": 2}, "mean_difference": -0.1, "mean_absolute_difference_as_percent_of_the_mean_size": 39.7, "mean_absolute_difference_in_changes_between_members_as_percent_of_their_mean_size": 98.5}}}]}